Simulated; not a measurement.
{"formula": "Rb2TaCl4F2", "space_group": "C2/m", "property": "orbital make-up of the electronic states", "method": {"name": "r²SCAN+rVV10, with Löwdin's projections of the states", "program": "our DFT code", "known_error": "In our tests on 61 crystals, our DFT code and VASP agreed within 0.05 eV on a centre and 1 point on a share nine times in ten, but another choice of orbitals often changes a share by 10 to 60% of itself, and typically moves a centre by 0.1 eV, or by 0.3 for an early metal's d and 0.7 for a metal's p."}, "notes": ["Our DFT code projects the states on free atoms' orbitals, made orthogonal by Löwdin's method, and our own script averages over energy, so counts and shares are approximate.", "A shell's centre is the mean energy of the middle 80% of its filled states, over all its element's atoms, and its marks are the means around their 10% and 90% points. Its count includes its share of the bonds, so a formally empty shell has one too.", "What a shell has below the lowest energy that is counted, as in the 2s bands of N, O and F, is left out, so its count can be short.", "Energies are from the valence-band top, and states are counted down to −12 eV, or −17 for Rb 4p. A shell may have gaps between its marks, so its centre is a mean and needn't be a level. Weight in a distant band can pull a mark far out, and the centre too.", "The shares of the highest filled and the lowest empty state are means over any states that are degenerate with them. Those within 0.3 eV can differ, since a flatter band nearby can outweigh that state.", "The rest of the states lies in shells that aren't named, such as most elements' outer s, or in no orbital, as between the atoms. Most metals' empty p shells aren't projected on, so their neighbours' counts and shares take in part of that weight.", "These states are calculated without spin–orbit coupling, which would split Rb 4p and Ta 5d.", "The remaining notes are on the crystal's structure and ground state.", "Without a U, the gap in r²SCAN+rVV10 of a compound with moments on an open d shell can be several times too narrow.", "The magnetic orders were compared without spin–orbit coupling, which is strong on Ta, and can change which is lowest.", "r²SCAN+rVV10 can choose the wrong magnetic order, or give one to a crystal that really has none."], "values": {"filled_shells": {"Rb 4p": {"electrons_per_atom": 6.0, "centre_eV": -11.35, "lower_mark_eV": -11.4, "upper_mark_eV": -11.3}, "Ta 5d": {"electrons_per_atom": 2.8, "centre_eV": -4.73, "lower_mark_eV": -7.5, "upper_mark_eV": 0.0}, "Cl 3p": {"electrons_per_atom": 5.5, "centre_eV": -4.27, "lower_mark_eV": -5.8, "upper_mark_eV": -3.4}, "F 2p": {"electrons_per_atom": 5.5, "centre_eV": -6.72, "lower_mark_eV": -8.0, "upper_mark_eV": -5.7}}, "shares_within_0.3_eV_of_the_valence_band_top_percent": {"Ta 5d": 72, "Cl 3p": 24, "the rest": 4}, "shares_within_0.3_eV_of_the_conduction_band_bottom_percent": {"Ta 5d": 76, "F 2p": 12, "Cl 3p": 7, "the rest": 5}, "shares_of_the_highest_filled_state_percent": {"Ta 5d": 71, "Cl 3p": 25, "the rest": 3}, "shares_of_the_lowest_empty_state_percent": {"Ta 5d": 76, "F 2p": 12, "Cl 3p": 7, "the rest": 6}}, "structure": {"cell": {"a": 8.958, "b": 10.061, "c": 6.73, "beta": 131.56}, "sites": [["Rb", "4g", 0, 0.2181, 0], ["Ta", "2c", 0, 0, 0.5], ["Cl", "4h", 0, 0.2432, 0.5], ["Cl", "4i", 0.2851, 0, 0.9775], ["F", "4i", 0.1674, 0, 0.4175]], "relaxed_in": "r²SCAN+rVV10", "starting_structure": "a calculated one, made by putting other elements into a structure from the Materials Project or the Crystallography Open Database and relaxing it with the learned potential PET-OMat"}, "ground_state": {"method": "r²SCAN+rVV10", "program": "our DFT code", "energy_above_hull_meV_per_atom": 14, "magnetic_order": "antiferromagnetic"}, "notes_on_the_results": {"notes": ["The highest energy at which Rb 4p holds most of the states is −11.22 eV, and the next band begins 3.00 eV above that."]}, "run_times": {"this_property": ["Our DFT code, r²SCAN+rVV10 single point with density of states (18 atoms, 48 k-points, 486-point k-mesh for the density of states, spin-polarised): 57 s on 16 vCPUs (Intel Xeon)."]}}